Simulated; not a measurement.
{"formula": "AgAlP2S6", "space_group": "C2", "property": "orbital make-up of the electronic states", "method": {"name": "r²SCAN+rVV10, with Löwdin's projections of the states", "program": "our DFT code", "known_error": "In our tests on 61 crystals, our DFT code and VASP agreed within 0.05 eV on a centre and 1 point on a share nine times in ten, but another choice of orbitals often changes a share by 10 to 60% of itself, and typically moves a centre by 0.1 eV, or by 0.3 for an early metal's d and 0.7 for a metal's p."}, "notes": ["Our DFT code projects the states on free atoms' orbitals, made orthogonal by Löwdin's method, and our own script averages over energy, so counts and shares are approximate.", "A shell's centre is the mean energy of the middle 80% of its filled states, over all its element's atoms, and its marks are the means around their 10% and 90% points. Its count includes its share of the bonds, so a formally empty shell has one too.", "Energies are from the valence-band top, and states are counted down to −12 eV, or −17 for Al 3p, P 3p and S 3p. A shell may have gaps between its marks, so its centre is a mean and needn't be a level. Weight in a distant band can pull a mark far out, and the centre too.", "The shares of the highest filled and the lowest empty state are means over any states that are degenerate with them. Those within 0.3 eV can differ, since a flatter band nearby can outweigh that state.", "The remaining notes are on the crystal's structure and ground state.", "r²SCAN+rVV10 puts Cu's and Ag's filled d levels too high, so such a compound's gap is typically 0.6 to 1.1 eV too narrow, and can close."], "caution": "Some of these results are doubtful; see the notes after them.", "structure": {"cell": {"a": 6.016, "b": 10.429, "c": 6.762, "beta": 106.75}, "sites": [["Ag", "2a", 0, 0, 0], ["Al", "2a", 0, 0.666, 0], ["P", "4c", 0.0554, 0.3334, 0.1697], ["S", "4c", 0.2134, 0.506, 0.2516], ["S", "4c", 0.2265, 0.6803, 0.7514], ["S", "4c", 0.2549, 0.8131, 0.249]], "relaxed_in": "r²SCAN+rVV10", "starting_structure": "a calculated one, made by putting other elements into a structure from the Materials Project or the Crystallography Open Database and relaxing it with the learned potential PET-OMat"}, "values": {"filled_shells": {"Ag 4d": {"electrons_per_atom": 9.9, "centre_eV": -2.98, "lower_mark_eV": -4.1, "upper_mark_eV": -1.1}, "Al 3p": {"electrons_per_atom": 1.7, "centre_eV": null, "lower_mark_eV": null, "upper_mark_eV": -2.4}, "P 3p": {"electrons_per_atom": 2.9, "centre_eV": null, "lower_mark_eV": null, "upper_mark_eV": -2.9}, "S 3p": {"electrons_per_atom": 4.5, "centre_eV": -3.28, "lower_mark_eV": -6.9, "upper_mark_eV": -1.0}}, "shares_within_0.3_eV_of_the_valence_band_top_percent": {"S 3p": 69, "Ag 4d": 24, "P 3p": 2, "the rest": 4}, "shares_within_0.3_eV_of_the_conduction_band_bottom_percent": {"S 3p": 28, "P 3p": 9, "the rest": 62}, "shares_of_the_highest_filled_state_percent": {"S 3p": 70, "Ag 4d": 23, "P 3p": 4, "the rest": 3}, "shares_of_the_lowest_empty_state_percent": {"S 3p": 20, "P 3p": 8, "the rest": 72}}, "ground_state": {"method": "r²SCAN+rVV10", "program": "our DFT code", "energy_above_hull_meV_per_atom": 0, "magnetic_order": "none"}, "notes_on_the_results": {"notes": ["Part of Al 3p lies far down, among the s bands, which pull its lower mark down to −14.9 eV, and can pull its centre too, which comes out at −7.49 eV, so neither is given as a value.", "Part of P 3p lies far down, among the s bands, which pull its lower mark down to −13.9 eV, and can pull its centre too, which comes out at −7.68 eV, so neither is given as a value.", "The rest of the states lies in shells that aren't named, such as most elements' outer s, or in no orbital, as between the atoms. At the conduction-band bottom it is so large that the named shells are a poor description. Most metals' empty p shells aren't projected on, so their neighbours' counts and shares take in part of that weight."]}, "run_times": {"this_property": ["Our DFT code, r²SCAN+rVV10 single point with density of states (10 atoms, 100 k-points, 1,089-point k-mesh for the density of states): 22 s on 16 vCPUs (AMD EPYC)."]}}